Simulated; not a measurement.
{"formula": "HfPd14Zn", "space_group": "P4/mmm", "property": "orbital make-up of the electronic states", "method": {"name": "r²SCAN, with Löwdin's projections of the states", "program": "our DFT code", "known_error": "In our tests on 61 crystals, our DFT code and VASP agreed within 0.05 eV on a centre and 1 point on a share nine times in ten, but another choice of orbitals often changes a share by 10 to 60% of itself, and typically moves a centre by 0.1 eV, or by 0.3 for an early metal's d and 0.7 for a metal's p."}, "notes": ["Our DFT code projects the states on free atoms' orbitals, made orthogonal by Löwdin's method, and our own script averages over energy, so counts and shares are approximate.", "A shell's centre is the mean energy of the middle 80% of its filled states, over all its element's atoms, and its marks are the means around their 10% and 90% points. Its count includes its share of the bonds, so a formally empty shell has one too.", "In our tests against measurement (in arXiv:1505.05245 and arXiv:2007.11150), r²SCAN put the d states of Zn and Cd 1.6 to 3.2 eV too high.", "Energies are from the Fermi level, and states are counted down to −12 eV, or −17 for Hf 5d and Zn 3d. A shell may have gaps between its marks, so its centre is a mean and needn't be a level. Weight in a distant band can pull a mark far out, and the centre too.", "Densities of states are of both spins, and are converged to about 5%, except beside narrow peaks and in dips. Those at the Fermi level are averaged over about 0.1 eV, so beside a steep edge they take in its tail.", "The rest of the states lies in shells that aren't named, such as most elements' outer s, or in no orbital, as between the atoms. Most metals' empty p shells aren't projected on, so their neighbours' counts and shares take in part of that weight.", "These states are calculated without spin–orbit coupling, which would split Hf 5d."], "values": {"filled_shells": {"Hf 5d": {"electrons_per_atom": 2.6, "centre_eV": -3.35, "lower_mark_eV": -5.0, "upper_mark_eV": -1.0}, "Pd 4d": {"electrons_per_atom": 9.3, "centre_eV": -2.6, "lower_mark_eV": -4.6, "upper_mark_eV": -0.6}, "Zn 3d": {"electrons_per_atom": 10.0, "centre_eV": -6.96, "lower_mark_eV": -7.0, "upper_mark_eV": -6.4}}, "states_at_the_fermi_level_per_eV_per_atom": 0.88, "mean_states_per_eV_per_atom_in_ranges_from_the_fermi_level": {"−1.5 to 0 eV": 1.58, "−0.3 to 0 eV": 1.33, "0 to 0.3 eV": 0.62, "0 to 1.5 eV": 0.37}, "shares_at_the_fermi_level_percent": {"Pd 4d": 90, "Hf 5d": 1, "the rest": 9}, "states_at_the_fermi_level_per_eV_per_atom_of_its_element": {"Hf 5d": 0.17, "Pd 4d": 0.9, "Zn 3d": 0.005}}, "structure": {"cell": {"a": 5.573, "c": 7.77}, "sites": [["Hf", "1a", 0, 0, 0], ["Pd", "1b", 0, 0, 0.5], ["Pd", "1d", 0.5, 0.5, 0.5], ["Pd", "2e", 0, 0.5, 0.5], ["Pd", "2f", 0, 0.5, 0], ["Pd", "8r", 0.2507, 0.2507, 0.2463], ["Zn", "1c", 0.5, 0.5, 0]], "relaxed_in": "r²SCAN", "starting_structure": "a calculated one from the Alexandria database"}, "ground_state": {"method": "r²SCAN", "program": "our DFT code", "energy_above_hull_meV_per_atom": 26, "magnetic_order": "none"}, "notes_on_the_results": {"notes": ["Within 1.5 eV of the Fermi level the density of states, per eV and atom and averaged over about 0.1 eV, is highest (2.07) at the lower end of that range. Within 1.5 eV of the Fermi level it is lowest (0.20) at +1.45 eV."]}, "run_times": {"this_property": ["Our DFT code, r²SCAN single point with density of states (16 atoms, 245 k-points, 1,296-point k-mesh for the density of states): 53 s on 16 vCPUs (Intel Xeon)."]}}